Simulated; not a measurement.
{"formula": "TaNi2Cu", "space_group": "Pmmn", "property": "optical response and colour of a metal", "method": {"name": "r²SCAN", "program": "dft", "known_error": "In our tests on 21 metals, its reflectance near 633 nm missed the measured one by 4 percentage points in the median, but by 19 to 28 in copper, TiN and AuAl₂, and in an earlier test by 38 in VN."}, "notes": ["The spectrum is that of independent particles, without local fields or spin–orbit coupling. The free electrons' damping isn't calculated, but taken as 0.1 eV. The transitions between bands are smeared by 0.1 eV, and their lifetimes, which would smooth peaks and dips, are left out.", "A reflectance is a flat surface's at normal incidence, and the colour is that of its mirror reflection in daylight. They and ε are means over polarisations. The film is free-standing and has that mean ε, and the sunlight is AM1.5G. The sphere is far smaller than the wavelength, and a value for a range is a mean over photon energy.", "r²SCAN puts the filled d bands of Cu too high, so any transitions from them begin too low, in a true metal by some tenths of an eV.", "The lowest plasmon is taken as the first energy at which ε₁ rises through zero with an ε₂ under 2, or under 5 if that zero is sharp. The strongest peak of energy loss can lie far higher. Over 8 eV ε₁ often grazes zero, so the plasmon can be many eV wide, and another zero could have counted. Its energy hasn't been tested against measurement."], "structure": {"origin_choice": 2, "cell": {"a": 4.293, "b": 5.196, "c": 4.416}, "sites": [["Ta", "2a", 0.25, 0.25, 0.1647], ["Ni", "4e", 0.25, 0.5017, 0.6709], ["Cu", "2b", 0.25, 0.75, 0.1899]], "relaxed_in": "r²SCAN", "starting_structure": "a calculated one from the Alexandria database"}, "values": {"unscreened_plasma_energy_of_free_electrons_eV": 3.93, "least_unscreened_plasma_energy_over_polarisations_eV": 3.47, "polarisation_of_plasmon_and_onset": "along b", "lowest_plasmon_eV": 15.75, "interband_onset_eV": null, "reflectance_percent": {"450 nm": 57, "550 nm": 54, "633 nm": 54, "650 nm": 54}, "permittivity_at_633_nm": {"ε1": 9.8, "ε2": 26}, "interband_ε2": {"0.5 eV": 28, "0.75 eV": 28, "1 eV": 25, "1.25 eV": 27, "1.5 eV": 26, "2 eV": 26, "3 eV": 21, "5 eV": 11}, "colour_CIELAB": {"L*": 78, "a*": 1, "b*": -2, "C*": 2}, "sunlight_absorbed_by_an_opaque_piece_percent": 44, "daylight_through_a_10_nm_film_percent": 16, "width_of_hyperbolic_range_eV": 0.0, "absorption_of_a_small_sphere_in_water_um2_per_um3": {"400 to 700 nm": 9.6, "700 to 1350 nm": 4.0}, "mean_interband_ε2_from_800_to_2500_nm": 27}, "ground_state": {"method": "r²SCAN", "program": "dft", "energy_above_hull_meV_per_atom": 33, "magnetic_order": "none"}, "notes_on_the_results": {"notes": ["The free electrons' plasma energy is 3.93 eV (3.5 along a, 4.4 along b and 3.8 along c). The plasmon is given for light polarised along b, where the crystal conducts best. That polarisation's ε₁ first rises through zero at 0.97 eV, but with an ε₂ of 33 that is too damped to count as a plasmon. The lowest zero that is sharp, or has little loss, is the plasmon at 15.75 eV.", "For light polarised along b, the ε₂ of the transitions between bands is already over 1 at 0.3 eV, the lowest energy that is looked at, so no onset is given. A clear window, in which it stays under 1 just above the plasmon, is looked for only where the plasmon lies under 5 eV.", "At 633 nm, depending on the polarisation, it reflects 54% along a, 52% along b and 56% along c, a contrast of 4 points.", "The absorption of a small sphere of it in water has no strong, clear peak between 0.5 and 5 eV, but rises to 48 μm² per μm³ by 5 eV. The sphere's plasmon needs ε₁ near −3.5 and a small ε₂.", "From 3.02 eV to 3.54 eV, ε₁ is negative for one polarisation and positive for another, and that is the widest of several such stretches. But to count as hyperbolic it has to be larger in size than ε₂ in both, and no such range is 0.05 eV wide. Within that stretch it comes nearest at 3.32 eV, where ε is 2.5 + 17i along a, −1.2 + 19i along b and −3.6 + 18i along c."]}, "run_times": {"this_property": ["r²SCAN single point with independent-particle optics (8 atoms, 588 k-points, 294-point k-mesh for the optics, 132 bands, k·p interpolation between the k-points): 96 s on 4 vCPUs (AMD EPYC)."]}}